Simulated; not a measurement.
{"material": "amorphous SiO₂/largely crystalline HfO₂ with an oxide layer of 75% Y and 25% Ti", "family": "dipole layers between amorphous silica and largely crystalline hafnia", "design": {"dopant": "Ti", "codopant": "Y", "share": 75}, "added_cations_1e14_per_cm2": {"Ti": 1.81, "Y": 5.44}, "method": "Learned potentials made this structure. NEP89 quenched the two films, and PET-MAD relaxed them, and then, with every mass set to 25 u, melted the middle of the stack at 5000 K, held it at 3200 K for 4.5 ps, cooled it to 1400 K in 9 ps and then to 100 K, and relaxed it. r²SCAN at 500 eV (PAW, Γ point, dipole correction) then relaxed it for up to 12 steps, towards 0.12 eV/Å. Atoms tagged 0 stayed where the potentials put them, and those tagged 2 moved as one body. The undoped stacks' and crystalline oxides' values were calculated beforehand in the DFT code, with the same PAW files. A threshold shift is the vacuum step of a blank, which is the same stack with a layer of HfO₂, less this stack's.", "check_against_measurements": "This method missed its check: for six elements, differences between mean shifts were 0.32 V off, where 0.25 was allowed and predicting no change gives 0.44. That supports a large change's direction, and not its size. The other quantities are unchecked. Measured with Ti alone, in other stacks: about +0.25 V for 1 nm of its oxide (Maeng et al., Applied Physics Letters 96, 082905, 2010). Measured with Y alone, in other stacks: −0.14 V for 0.1 nm of its oxide, and −0.22 V for 0.7 nm (Zheng et al., IEEE Transactions on Electron Devices, 2022).", "limits": "There is no silicon channel, gate metal or fixed charge, and the layer was put at the interface by hand. The potentials have no explicit long-range electrostatics. PET-MAD's energies favour large dipoles more than r²SCAN's do, so it probably exaggerates differences between layers. The slab's free faces can set its gap. The melt's height is fixed by an assumed volume for each oxide, which the added thickness mostly repeats.", "note": "This is one small glass. Its step scatters from glass to glass by 0.6 to 1.2 V, depending on the layer, so only the mean of many is a prediction. A state's shares are as the DFT code divides it among the atoms, and another division would give other shares.", "zero_of_the_shifts": "The blank only adds HfO₂ to HfO₂, which should shift nothing, yet its vacuum step lies 0.26 ± 0.05 V from that of the stack with no layer, for an unknown cause. So the zero of these shifts is unsure by about that much, and those from the blank were mostly more negative than the measured ones. This layer's mean shift is negative from the blank and positive from the stack with no layer, so the calculation doesn't show which way it moves a threshold.", "threshold_shift_of_all_cells_V": {"mean": -0.217, "standard_error": 0.07, "cells": 128, "mean_from_the_stack_with_no_layer": 0.047}, "r2SCAN": {"vacuum_step_hafnia_less_silica_eV": -1.819, "slab_gap_eV": 3.423, "highest_filled_state_shares": {"O": 0.95, "Si": 0.02, "Hf": 0.01, "Y": 0.01, "Ti": 0.0}, "lowest_empty_state_shares": {"O": 0.19, "Si": 0.02, "Hf": 0.01, "Y": 0.0, "Ti": 0.78}, "threshold_shift_V": 0.043, "largest_force_left_eV_per_angstrom": 0.404, "dopants": {"Ti": {"effective_coordination_number": 4.31, "oxygen_bond_angstrom": 1.855, "share_of_its_oxygens_on_Si": 0.78, "share_of_its_oxygens_on_Hf": 0.44}, "Y": {"effective_coordination_number": 5.22, "oxygen_bond_angstrom": 2.255, "share_of_its_oxygens_on_Si": 0.32, "share_of_its_oxygens_on_Hf": 0.68}}, "Si_O_Si_bridges": 40, "oxygens_on_one_Si": 16, "O_O_bonds": 0}, "structure_from_the_learned_potentials": {"cell_angstrom": [10.5, 10.5, 30.0], "elements": "O O Si O Si Si Si O O O O Si O O O O O O O Si O Si O Si O Si Si O O Si O Si O O O O O Si O O Si O Si Si O O Si O O O O Si Si O O O Si O Si O O O O O O O O Si O Si Si O O O O O Hf O O Hf Hf Hf O O Hf O O O O O Hf O O Hf Hf Hf Hf O O O O O Hf O Hf O O O Hf O O O O O O O Hf Hf Hf Hf Hf O Hf Hf O O O O O O Hf O O Hf O O O Hf O O Hf O O O Y O O Y O O Ti O O Y Ti O O O O Y O O O Y Y", "tags": "101011100100100101101010100100100100001110111010000001001110011101100010112121111111211222211212121111211221211222221111112121111111211112211111111111111111111111111", "positions_angstrom": [[7.628, 1.207, 12.873], [4.858, 1.587, 7.87], [4.934, 6.772, 9.763], [4.294, 5.002, 6.948], [3.473, 1.397, 14.257], [8.516, 2.477, 12.471], [5.029, 8.643, 11.973], [9.667, 4.363, 6.353], [8.791, 8.791, 8.496], [10.111, 1.919, 12.16], [9.619, 6.216, 8.016], [8.195, 3.984, 6.974], [4.274, 5.767, 10.875], [8.882, 0.385, 5.402], [7.023, 5.058, 6.617], [3.869, 2.921, 14.226], [2.601, 3.229, 6.137], [1.249, 0.076, 11.048], [8.06, 3.042, 11.042], [2.325, 1.642, 6.238], [2.648, 5.316, 12.928], [7.65, 1.052, 6.247], [3.392, 1.418, 10.292], [9.894, 7.629, 8.752], [8.85, 7.29, 12.668], [5.708, 5.776, 7.205], [1.197, 8.036, 6.477], [0.682, 7.852, 14.108], [0.794, 8.129, 8.074], [0.125, 5.529, 6.922], [5.606, 7.977, 10.605], [8.999, 10.402, 8.502], [2.305, 1.253, 7.841], [2.622, 1.164, 12.862], [0.942, 1.291, 5.495], [7.701, 0.554, 7.799], [5.988, 5.991, 8.793], [3.509, 1.893, 8.748], [6.902, 5.073, 15.81], [10.155, 7.449, 10.343], [4.121, 5.887, 12.533], [0.524, 9.231, 5.624], [5.936, 0.717, 15.408], [2.798, 0.401, 11.428], [6.343, 9.236, 12.699], [8.339, 3.732, 8.57], [9.593, 7.504, 14.119], [3.242, 3.494, 8.757], [4.696, 9.592, 7.314], [5.389, 7.23, 6.544], [7.774, 2.646, 6.194], [4.857, 0.524, 6.612], [4.173, 8.086, 7.221], [8.507, 5.523, 10.62], [3.883, 7.493, 8.715], [3.593, 0.827, 5.629], [8.895, 4.038, 10.048], [3.856, 9.713, 11.586], [9.544, 6.433, 11.475], [1.544, 5.079, 7.582], [6.196, 0.616, 5.714], [8.527, 3.605, 13.621], [4.265, 7.5, 12.835], [5.224, 5.145, 13.438], [0.556, 6.672, 5.856], [9.331, 0.439, 9.998], [8.613, 3.152, 16.539], [10.387, 0.167, 5.982], [2.803, 8.039, 6.36], [2.924, 4.26, 7.352], [10.188, 0.413, 11.38], [10.269, 0.291, 7.592], [4.985, 2.797, 21.355], [2.797, 7.703, 16.038], [6.039, 4.546, 22.775], [7.577, 9.84, 20.191], [1.764, 6.292, 23.752], [4.946, 6.291, 21.351], [4.605, 6.087, 18.059], [1.299, 6.296, 20.118], [5.1, 4.173, 15.171], [6.358, 10.003, 18.558], [6.174, 2.304, 15.711], [8.473, 8.088, 21.788], [9.449, 1.043, 23.529], [8.46, 1.019, 21.808], [7.987, 0.805, 17.912], [6.037, 1.045, 22.782], [8.235, 2.793, 23.876], [3.094, 8.044, 23.713], [6.927, 6.298, 22.156], [9.986, 2.768, 18.961], [1.971, 6.168, 18.224], [1.764, 9.789, 23.755], [3.995, 8.041, 21.837], [6.927, 2.794, 22.157], [1.489, 2.77, 20.066], [8.233, 6.288, 23.872], [4.878, 3.357, 17.504], [0.495, 1.038, 20.555], [2.962, 1.057, 19.95], [9.968, 9.849, 19.03], [9.451, 4.544, 23.517], [2.36, 9.726, 18.022], [6.857, 2.701, 17.802], [3.09, 1.042, 23.703], [0.012, 2.786, 22.813], [9.805, 6.257, 19.209], [6.927, 9.796, 22.16], [8.403, 4.58, 21.75], [2.47, 6.272, 21.881], [8.232, 9.79, 23.882], [0.012, 6.291, 22.816], [0.011, 9.789, 22.825], [6.036, 8.045, 22.784], [0.724, 4.539, 24.589], [4.024, 4.538, 21.865], [4.012, 1.043, 21.826], [9.014, 9.672, 16.63], [8.95, 4.473, 19.792], [3.335, 4.581, 17.938], [0.433, 8.096, 20.532], [9.449, 8.044, 23.525], [8.992, 8.063, 19.781], [3.092, 4.545, 23.701], [2.885, 7.995, 19.987], [5.315, 0.001, 16.722], [2.499, 9.789, 21.858], [0.297, 4.114, 15.324], [3.04, 4.407, 19.991], [3.362, 7.774, 17.941], [4.997, 9.783, 21.229], [0.724, 1.044, 24.598], [9.052, 1.044, 19.83], [7.408, 6.572, 20.108], [3.358, 4.918, 15.906], [0.472, 4.47, 20.564], [1.763, 2.791, 23.75], [0.723, 8.038, 24.597], [10.45, 8.432, 16.777], [1.5, 9.792, 19.936], [5.612, 1.306, 18.899], [7.453, 4.522, 18.422], [2.505, 2.763, 21.898], [3.647, 1.178, 17.817], [4.848, 0.506, 14.213], [7.648, 2.667, 20.11], [1.484, 9.392, 15.682], [7.833, 8.457, 17.936], [9.396, 6.21, 15.069], [7.861, 9.95, 13.367], [9.481, 9.914, 12.414], [0.111, 5.529, 12.286], [1.594, 5.927, 14.902], [8.686, 4.458, 15.235], [10.355, 0.506, 16.02], [2.055, 2.834, 18.039], [2.644, 0.966, 15.59], [10.492, 3.809, 10.134], [0.2, 2.494, 16.7], [8.741, 8.754, 14.716], [7.363, 0.012, 15.177], [5.198, 8.45, 18.407], [1.196, 3.837, 11.847], [6.667, 6.499, 17.938]]}, "structure_after_r2SCAN": {"cell_angstrom": [10.5, 10.5, 30.0], "elements": "O O Si O Si Si Si O O O O Si O O O O O O O Si O Si O Si O Si Si O O Si O Si O O O O O Si O O Si O Si Si O O Si O O O O Si Si O O O Si O Si O O O O O O O O Si O Si Si O O O O O Hf O O Hf Hf Hf O O Hf O O O O O Hf O O Hf Hf Hf Hf O O O O O Hf O Hf O O O Hf O O O O O O O Hf Hf Hf Hf Hf O Hf Hf O O O O O O Hf O O Hf O O O Hf O O Hf O O O Y O O Y O O Ti O O Y Ti O O O O Y O O O Y Y", "tags": "101011100100100101101010100100100100001110111010000001001110011101100010112121111111211222211212121111211221211222221111112121111111211112211111111111111111111111111", "positions_angstrom": [[7.419, 1.116, 12.776], [4.858, 1.587, 7.87], [4.937, 6.776, 9.732], [4.294, 5.002, 6.948], [3.396, 1.48, 14.113], [8.331, 2.376, 12.385], [4.89, 8.599, 11.959], [9.667, 4.363, 6.353], [8.791, 8.791, 8.496], [9.921, 1.784, 12.232], [9.619, 6.216, 8.016], [8.195, 3.984, 6.974], [4.288, 5.719, 10.767], [8.882, 0.385, 5.402], [7.023, 5.058, 6.617], [3.836, 2.985, 14.023], [2.601, 3.229, 6.137], [1.144, 0.006, 11.059], [7.912, 2.941, 10.951], [2.325, 1.642, 6.238], [2.649, 5.221, 12.762], [7.65, 1.052, 6.247], [3.356, 1.343, 10.256], [9.894, 7.629, 8.752], [8.712, 7.222, 12.647], [5.708, 5.776, 7.205], [1.197, 8.036, 6.477], [0.543, 7.973, 13.979], [0.794, 8.129, 8.074], [0.125, 5.529, 6.922], [5.552, 7.99, 10.61], [8.999, 10.402, 8.502], [2.305, 1.253, 7.841], [2.496, 1.208, 12.773], [0.942, 1.291, 5.495], [7.701, 0.554, 7.799], [5.988, 5.991, 8.793], [3.509, 1.893, 8.748], [6.762, 5.209, 15.603], [10.098, 7.442, 10.344], [4.086, 5.827, 12.38], [0.524, 9.231, 5.624], [5.881, 0.818, 15.257], [2.694, 0.377, 11.371], [6.164, 9.141, 12.786], [8.339, 3.732, 8.57], [9.496, 7.504, 14.06], [3.242, 3.494, 8.757], [4.696, 9.592, 7.314], [5.389, 7.23, 6.544], [7.774, 2.646, 6.194], [4.857, 0.524, 6.612], [4.173, 8.086, 7.221], [8.497, 5.448, 10.66], [3.883, 7.493, 8.715], [3.593, 0.827, 5.629], [8.862, 3.957, 10.079], [3.727, 9.684, 11.617], [9.517, 6.409, 11.467], [1.544, 5.079, 7.582], [6.196, 0.616, 5.714], [8.346, 3.571, 13.472], [4.09, 7.433, 12.75], [5.232, 5.172, 13.295], [0.556, 6.672, 5.856], [9.271, 0.442, 9.996], [8.744, 3.422, 16.288], [10.387, 0.167, 5.982], [2.803, 8.039, 6.36], [2.924, 4.26, 7.352], [10.081, 0.344, 11.386], [10.269, 0.291, 7.592], [4.866, 2.964, 21.11], [2.761, 7.85, 15.802], [5.911, 4.712, 22.527], [7.498, 10.006, 19.978], [1.636, 6.458, 23.504], [4.822, 6.453, 21.099], [4.514, 6.23, 17.778], [1.188, 6.471, 19.878], [4.963, 4.236, 15.015], [6.244, 10.145, 18.374], [6.173, 2.404, 15.55], [8.343, 8.242, 21.55], [9.321, 1.209, 23.282], [8.335, 1.211, 21.562], [7.872, 0.978, 17.702], [5.909, 1.211, 22.534], [8.107, 2.959, 23.629], [2.966, 8.21, 23.466], [6.799, 6.464, 21.909], [9.892, 2.922, 18.773], [1.88, 6.326, 17.996], [1.636, 9.955, 23.508], [3.873, 8.204, 21.594], [6.8, 2.96, 21.91], [1.36, 2.93, 19.805], [8.105, 6.454, 23.624], [4.79, 3.499, 17.279], [0.393, 1.185, 20.344], [2.838, 1.228, 19.707], [9.862, 10.018, 18.782], [9.323, 4.71, 23.269], [2.274, 9.875, 17.796], [6.753, 2.833, 17.66], [2.962, 1.208, 23.455], [-0.115, 2.952, 22.566], [9.698, 6.423, 18.994], [6.8, 9.962, 21.912], [8.279, 4.737, 21.496], [2.353, 6.436, 21.64], [8.105, 9.956, 23.635], [-0.116, 6.457, 22.568], [-0.117, 9.955, 22.577], [5.909, 8.211, 22.536], [0.596, 4.705, 24.342], [3.895, 4.7, 21.627], [3.886, 1.214, 21.584], [8.948, 9.812, 16.48], [8.876, 4.614, 19.547], [3.227, 4.739, 17.715], [0.319, 8.273, 20.308], [9.321, 8.21, 23.278], [8.891, 8.229, 19.561], [2.964, 4.711, 23.454], [2.767, 8.148, 19.751], [5.204, 0.143, 16.566], [2.39, 9.952, 21.614], [0.699, 3.897, 14.466], [2.931, 4.551, 19.75], [3.278, 7.92, 17.703], [4.887, 9.95, 20.957], [0.596, 1.21, 24.351], [8.972, 1.219, 19.596], [7.286, 6.74, 19.876], [3.235, 5.02, 15.694], [0.375, 4.643, 20.346], [1.635, 2.957, 23.502], [0.595, 8.204, 24.349], [10.389, 8.574, 16.619], [1.4, 9.951, 19.689], [5.503, 1.464, 18.716], [7.388, 4.676, 18.159], [2.384, 2.924, 21.655], [3.543, 1.338, 17.611], [4.762, 0.594, 14.094], [7.522, 2.838, 19.85], [1.392, 9.492, 15.476], [7.722, 8.624, 17.75], [9.499, 6.13, 14.974], [7.726, 9.868, 13.296], [9.336, 9.799, 12.358], [0.13, 5.646, 12.335], [1.569, 6.025, 14.522], [8.378, 4.599, 15.003], [10.251, 0.615, 15.731], [1.936, 3.002, 17.766], [2.525, 1.148, 15.448], [10.417, 3.684, 10.356], [0.333, 2.625, 16.115], [8.556, 8.669, 14.701], [7.285, 0.048, 15.083], [5.105, 8.582, 18.23], [0.979, 3.724, 12.247], [6.566, 6.666, 17.754]]}, "run_times": ["melt and quench of 2 cells with the learned potential PET-MAD, 64 runs (165 atoms): 2,120 to 9,281 s each on 4 vCPUs (AMD EPYC, Intel Xeon).", "r²SCAN relaxation, 128 runs (165 atoms): 113 to 1,138 s each on 16 vCPUs (AMD EPYC, Intel Xeon).", "HSE06 single point, 4 runs (165 atoms): 720 to 931 s each on 16 vCPUs (Intel Xeon)."]}